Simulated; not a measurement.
{"formula": "V4O7", "space_group": "P-1", "property": "the elastic constants, and the bulk, shear and Young's moduli, in a hybrid", "method": {"name": "small strains in a hybrid, starting from the crystal as relaxed in PBE0", "program": "dft", "run_in": "PBE0", "as_run": ["The DFT code strained the relaxed crystal in PBE0. Its stresses aren't corrected for its coarse k-mesh, since r²SCAN may not hold this insulator's state."], "in_general": "The crystal is strained slightly along each independent direction, in the hybrid that relaxed it and its own magnetic order. Each cell's atoms are relaxed on a coarse k-mesh, and r²SCAN's change of stress on a fine one corrects for that, except in a magnetic or correlated insulator, or where a strain nearly closes r²SCAN's gap. The moduli are Hill's means at 0 K. The DFT code relaxes the crystal and each strained cell's atoms, and gives the stresses. Our own scripts combine them and fit the constants."}, "notes": ["The DFT code strained the relaxed crystal in PBE0. Its stresses aren't corrected for its coarse k-mesh, since r²SCAN may not hold this insulator's state."], "structure": {"cell": {"a": 5.524, "b": 6.833, "c": 6.959, "alpha": 63.46, "beta": 71.36, "gamma": 76.33}, "sites": [["V", "2i", 0.1875, 0.099, 0.2572], ["V", "2i", 0.1876, 0.104, 0.7538], ["V", "2i", 0.2703, 0.6343, 0.5924], ["V", "2i", 0.2833, 0.628, 0.0861], ["O", "2i", 0.029, 0.1689, 0.015], ["O", "2i", 0.0899, 0.4076, 0.2492], ["O", "2i", 0.1638, 0.7733, 0.3017], ["O", "2i", 0.1999, 0.9458, 0.5731], ["O", "2i", 0.3577, 0.3264, 0.5944], ["O", "2i", 0.4029, 0.5248, 0.8489], ["O", "2i", 0.4508, 0.8887, 0.8725]], "relaxed_in": "PBE0", "starting_structure": "a measured one from the Crystallography Open Database"}, "values": {"bulk_modulus_in_GPa": 221, "shear_modulus_in_GPa": 100, "Young's_modulus_in_GPa": 260}, "notes_on_the_results": {"notes": ["Elastic constants in GPa (atoms relaxed under strains of about 1%, x along a and y in the plane of a and b): C₁₁ = 349, C₁₂ = 141, C₁₃ = 173, C₂₂ = 372, C₂₃ = 142, C₃₃ = 364, C₄₄ = 95.4, C₅₅ = 119, C₆₆ = 88.1, C₁₄ = −14.3, C₁₅ = −30.4, C₁₆ = −11.3, C₂₄ = −12.4, C₂₅ = −14.4, C₂₆ = −1.4, C₃₄ = 9.8, C₃₅ = 14.5, C₃₆ = 6.3, C₄₅ = −0.2, C₄₆ = 3.3, C₅₆ = −8.7.", "A polycrystal, by Hill's mean: bulk modulus 221 GPa, shear modulus 99.5 GPa, Young's modulus 260 GPa, Poisson's ratio 0.30."]}, "run_times": {"this_calculation": ["PBE0 relaxation in a fixed cell for the elastic constants, 13 runs (44 atoms, 16 k-points, spin-polarised): from 44 min (4 steps) to 1.9 h (8 steps) on 32 vCPUs, summing to 15 h."]}}